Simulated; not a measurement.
{"series": "The ions of Ta(SH)ₙ, in the gas", "what_changes": "the number of SH ligands, n", "about": "These values are gathered from the members' own records, and the series may have further members that aren't given here. A pair of members is compared in the methods that have both. The methods disagree on it if two put it in opposite orders, each by more than any stated margin, and it's otherwise too close to tell if one is within that margin. Signs are counted likewise. A percentage is null where the mean size is within the margin. Agreement between methods doesn't show that they're right.", "quantities": [{"quantity": "the vertical ionisation energy, in eV", "methods_and_checks": ["Single points in PySCF, in a triple-zeta basis with diffuse functions (quadruple zeta for CCSD(T)), on ωB97X-D3(BJ) structures, with a shared spin–orbit shift and, unless the value is vertical, zero-point energy. A member may never have been made. The check that follows covers only the members that are marked as within it. On 24 measured vertical ionisation energies of transition metals' compounds (d⁰ and d¹⁰ halides and oxides, metallocenes and two carbonyls), ωB97M-V is off by a mean of 0.22 eV (2.3%), which passes the limit of 5% that was set beforehand, as do its trends."], "members": [{"member": "Ta(SH)", "note": "The methods disagree on the spin of Ta(SH): the quintet is lower in PBE0-D3(BJ), by up to 0.05 eV. The relaxed Ta(SH) is taken as the triplet in every method. In the reference determinant of B2GP-PLYP-D3(BJ), Ta(SH) is a mixture of spins (⟨S²⟩ is 2.32, against 2.00 for a pure triplet), which makes B2GP-PLYP-D3(BJ) less sure.", "ωB97M-V": 7.28, "PBE0-D3(BJ)": 7.05, "r²SCAN-D4": 7.08, "B2GP-PLYP-D3(BJ)": 7.12, "CCSD(T)": 7.24}, {"member": "Ta(SH)2", "note": "The methods disagree on the spin of Ta(SH)2: the quartet is lower in PBE0-D3(BJ), by up to 0.07 eV. The relaxed Ta(SH)2 is taken as the doublet in every method. In the reference determinant of B2GP-PLYP-D3(BJ), Ta(SH)2 is a mixture of spins (⟨S²⟩ is 1.29, against 0.75 for a pure doublet), which makes B2GP-PLYP-D3(BJ) less sure.", "ωB97M-V": 7.58, "PBE0-D3(BJ)": 7.35, "r²SCAN-D4": 7.35, "B2GP-PLYP-D3(BJ)": 7.37, "CCSD(T)": 7.51}, {"member": "Ta(SH)3", "note": "Ta(SH)3 has 3 further Ta–H contacts at a bonding distance (2.16, 2.17, 2.18 Å). The methods disagree on the spin of Ta(SH)3: the triplet is lower in PBE0-D3(BJ) and r²SCAN-D4, by up to 0.10 eV. The relaxed Ta(SH)3 is taken as the singlet in every method.", "ωB97M-V": 7.77, "PBE0-D3(BJ)": 7.68, "r²SCAN-D4": 7.67, "B2GP-PLYP-D3(BJ)": 7.75, "CCSD(T)": 7.82}, {"member": "Ta(SH)4", "ωB97M-V": 7.42, "PBE0-D3(BJ)": 7.34, "r²SCAN-D4": 7.22, "B2GP-PLYP-D3(BJ)": 7.17, "CCSD(T)": 7.27}, {"member": "Ta(SH)5", "ωB97M-V": 9.44, "PBE0-D3(BJ)": 9.07, "r²SCAN-D4": 8.89, "B2GP-PLYP-D3(BJ)": 9.33, "CCSD(T)": 9.36}], "agreement": {"margin": 0.05, "all methods": {"on_each_member's_sign": {"agree": 5, "disagree": 0}, "on_each_pair's_order": {"agree": 8, "disagree": 0, "too_close_to_tell": 2}}, "PBE0-D3(BJ) against ωB97M-V": {"on_each_member's_sign": {"agree": 5, "disagree": 0}, "on_each_pair's_order": {"agree": 9, "disagree": 0, "too_close_to_tell": 1}, "mean_difference": -0.2, "mean_absolute_difference_as_percent_of_the_mean_size": 2.5, "mean_absolute_difference_in_changes_between_members_as_percent_of_their_mean_size": 15.4}, "r²SCAN-D4 against ωB97M-V": {"on_each_member's_sign": {"agree": 5, "disagree": 0}, "on_each_pair's_order": {"agree": 10, "disagree": 0}, "mean_difference": -0.256, "mean_absolute_difference_as_percent_of_the_mean_size": 3.2, "mean_absolute_difference_in_changes_between_members_as_percent_of_their_mean_size": 19.9}, "B2GP-PLYP-D3(BJ) against ωB97M-V": {"on_each_member's_sign": {"agree": 5, "disagree": 0}, "on_each_pair's_order": {"agree": 9, "disagree": 0, "too_close_to_tell": 1}, "mean_difference": -0.15, "mean_absolute_difference_as_percent_of_the_mean_size": 1.9, "mean_absolute_difference_in_changes_between_members_as_percent_of_their_mean_size": 12.0}, "CCSD(T) against ωB97M-V": {"on_each_member's_sign": {"agree": 5, "disagree": 0}, "on_each_pair's_order": {"agree": 9, "disagree": 0, "too_close_to_tell": 1}, "mean_difference": -0.058, "mean_absolute_difference_as_percent_of_the_mean_size": 1.0, "mean_absolute_difference_in_changes_between_members_as_percent_of_their_mean_size": 9.4}}}, {"quantity": "the adiabatic ionisation energy, in eV", "methods_and_checks": ["Single points in PySCF, in a triple-zeta basis with diffuse functions (quadruple zeta for CCSD(T)), on ωB97X-D3(BJ) structures, with a shared spin–orbit shift and, unless the value is vertical, zero-point energy. A member may never have been made. Each ion has the lowest form that any start reached. Other isomers weren't searched for, and may lie lower. The check that follows covers only the members that are marked as within it. On 23 measured adiabatic ionisation energies of transition metals' compounds (small oxides, carbonyls, Cp compounds and three monofluorides), ωB97M-V is off by a mean of 0.22 eV (2.9%), which passes the limit of 5% that was set beforehand, as do its trends."], "members": [{"member": "Ta(SH)", "note": "The methods disagree on the spin of Ta(SH): the quintet is lower in PBE0-D3(BJ), by up to 0.05 eV. The relaxed Ta(SH) is taken as the triplet in every method. In the reference determinant of B2GP-PLYP-D3(BJ), Ta(SH) is a mixture of spins (⟨S²⟩ is 2.32, against 2.00 for a pure triplet), which makes B2GP-PLYP-D3(BJ) less sure.", "ωB97M-V": 7.26, "PBE0-D3(BJ)": 7.02, "r²SCAN-D4": 7.05, "B2GP-PLYP-D3(BJ)": 7.1, "CCSD(T)": 7.22}, {"member": "Ta(SH)2", "note": "Ta(SH)2⁺ has 1 stretched or broken S–H bond (2.84 Å) and 1 new Ta–H contact at a bonding distance (1.73 Å). So this value isn't comparable with an intact ion's. The methods disagree on the spin of Ta(SH)2: the quartet is lower in PBE0-D3(BJ), by up to 0.07 eV. The relaxed Ta(SH)2 is taken as the doublet in every method. ωB97M-V is 0.37 eV from CCSD(T) for this value, so the main value is unsure. Its own record has more doubts.", "ωB97M-V": 6.45, "PBE0-D3(BJ)": 6.17, "r²SCAN-D4": 6.11, "B2GP-PLYP-D3(BJ)": 5.84, "CCSD(T)": 6.08}, {"member": "Ta(SH)3", "note": "Ta(SH)3 has 3 further Ta–H contacts at a bonding distance (2.16, 2.17, 2.18 Å). The methods disagree on the spin of Ta(SH)3: the triplet is lower in PBE0-D3(BJ) and r²SCAN-D4, by up to 0.10 eV. The relaxed Ta(SH)3 is taken as the singlet in every method.", "ωB97M-V": 7.14, "PBE0-D3(BJ)": 6.96, "r²SCAN-D4": 6.88, "B2GP-PLYP-D3(BJ)": 7.02, "CCSD(T)": 7.11}, {"member": "Ta(SH)4", "ωB97M-V": 6.94, "PBE0-D3(BJ)": 6.86, "r²SCAN-D4": 6.76, "B2GP-PLYP-D3(BJ)": 6.7, "CCSD(T)": 6.83}, {"member": "Ta(SH)5", "ωB97M-V": 8.45, "PBE0-D3(BJ)": 8.27, "r²SCAN-D4": 8.25, "B2GP-PLYP-D3(BJ)": 8.37, "CCSD(T)": 8.53}], "agreement": {"margin": 0.05, "all methods": {"on_each_member's_sign": {"agree": 5, "disagree": 0}, "on_each_pair's_order": {"agree": 10, "disagree": 0}}, "PBE0-D3(BJ) against ωB97M-V": {"on_each_member's_sign": {"agree": 5, "disagree": 0}, "on_each_pair's_order": {"agree": 10, "disagree": 0}, "mean_difference": -0.192, "mean_absolute_difference_as_percent_of_the_mean_size": 2.6, "mean_absolute_difference_in_changes_between_members_as_percent_of_their_mean_size": 10.6}, "r²SCAN-D4 against ωB97M-V": {"on_each_member's_sign": {"agree": 5, "disagree": 0}, "on_each_pair's_order": {"agree": 10, "disagree": 0}, "mean_difference": -0.238, "mean_absolute_difference_as_percent_of_the_mean_size": 3.3, "mean_absolute_difference_in_changes_between_members_as_percent_of_their_mean_size": 8.8}, "B2GP-PLYP-D3(BJ) against ωB97M-V": {"on_each_member's_sign": {"agree": 5, "disagree": 0}, "on_each_pair's_order": {"agree": 10, "disagree": 0}, "mean_difference": -0.242, "mean_absolute_difference_as_percent_of_the_mean_size": 3.3, "mean_absolute_difference_in_changes_between_members_as_percent_of_their_mean_size": 27.3}, "CCSD(T) against ωB97M-V": {"on_each_member's_sign": {"agree": 5, "disagree": 0}, "on_each_pair's_order": {"agree": 10, "disagree": 0}, "mean_difference": -0.094, "mean_absolute_difference_as_percent_of_the_mean_size": 1.7, "mean_absolute_difference_in_changes_between_members_as_percent_of_their_mean_size": 22.7}}}, {"quantity": "the adiabatic electron affinity, in eV", "methods_and_checks": ["Single points in PySCF, in a triple-zeta basis with diffuse functions (quadruple zeta for CCSD(T)), on ωB97X-D3(BJ) structures, with a shared spin–orbit shift and, unless the value is vertical, zero-point energy. A member may never have been made. Each ion has the lowest form that any start reached. Other isomers weren't searched for, and may lie lower. The check that follows covers only the members that are marked as within it. On 36 measured adiabatic electron affinities of transition metals' compounds (mostly oxides and carbonyls, with only two halides), ωB97M-V is off by a mean of 0.20 eV (9.8%), which passes the limit of 12% that was set beforehand, as do its trends."], "members": [{"member": "Ta(SH)", "note": "The methods disagree on the spin of Ta(SH): the quintet is lower in PBE0-D3(BJ), by up to 0.05 eV. The relaxed Ta(SH) is taken as the triplet in every method. In the reference determinant of B2GP-PLYP-D3(BJ), Ta(SH) is a mixture of spins (⟨S²⟩ is 2.32, against 2.00 for a pure triplet), which makes B2GP-PLYP-D3(BJ) less sure.", "ωB97M-V": 0.95, "PBE0-D3(BJ)": 1.02, "r²SCAN-D4": 0.92, "B2GP-PLYP-D3(BJ)": 0.91, "CCSD(T)": 1.07}, {"member": "Ta(SH)2", "note": "The methods disagree on the spin of Ta(SH)2: the quartet is lower in PBE0-D3(BJ), by up to 0.07 eV. The relaxed Ta(SH)2 is taken as the doublet in every method. The methods disagree on the spin of Ta(SH)2⁻: the singlet is lower in r²SCAN-D4, by up to 0.09 eV. The relaxed Ta(SH)2⁻ is taken as the triplet in every method. Its own record has more doubts.", "ωB97M-V": 1.3, "PBE0-D3(BJ)": 1.26, "r²SCAN-D4": 1.1, "B2GP-PLYP-D3(BJ)": 1.32, "CCSD(T)": 1.37}, {"member": "Ta(SH)3", "note": "Ta(SH)3 has 3 further Ta–H contacts at a bonding distance (2.16, 2.17, 2.18 Å). Ta(SH)3⁻ has 2 stretched or broken Ta–H bonds (2.83, 2.99 Å) and 1 stretched or broken S–H bond (3.21 Å). So this value isn't comparable with an intact ion's. The methods disagree on the spin of Ta(SH)3: the triplet is lower in PBE0-D3(BJ) and r²SCAN-D4, by up to 0.10 eV. The relaxed Ta(SH)3 is taken as the singlet in every method. In ωB97M-V the neutral is 1.17 eV lower at the anion's structure than at its own, so it has a lower form.", "ωB97M-V": 3.32, "PBE0-D3(BJ)": 3.35, "r²SCAN-D4": 3.39, "B2GP-PLYP-D3(BJ)": 3.37, "CCSD(T)": 3.39}, {"member": "Ta(SH)4", "note": "The triplet of Ta(SH)4⁻ lies too close to its singlet to be sure of its spin. In ωB97M-V, Ta(SH)4⁻ is a mixture of spins (⟨S²⟩ is 0.45, against 0.00 for a pure singlet), and no energy is corrected for that.", "ωB97M-V": 1.49, "PBE0-D3(BJ)": 1.38, "r²SCAN-D4": 1.3, "B2GP-PLYP-D3(BJ)": 1.33, "CCSD(T)": 1.47}, {"member": "Ta(SH)5", "ωB97M-V": 2.7, "PBE0-D3(BJ)": 2.53, "r²SCAN-D4": 2.43, "B2GP-PLYP-D3(BJ)": 2.44, "CCSD(T)": 2.59}], "agreement": {"margin": 0.05, "all methods": {"on_each_member's_sign": {"agree": 5, "disagree": 0}, "on_each_pair's_order": {"agree": 9, "disagree": 0, "too_close_to_tell": 1}}, "PBE0-D3(BJ) against ωB97M-V": {"on_each_member's_sign": {"agree": 5, "disagree": 0}, "on_each_pair's_order": {"agree": 10, "disagree": 0}, "mean_difference": -0.044, "mean_absolute_difference_as_percent_of_the_mean_size": 4.3, "mean_absolute_difference_in_changes_between_members_as_percent_of_their_mean_size": 10.1}, "r²SCAN-D4 against ωB97M-V": {"on_each_member's_sign": {"agree": 5, "disagree": 0}, "on_each_pair's_order": {"agree": 10, "disagree": 0}, "mean_difference": -0.124, "mean_absolute_difference_as_percent_of_the_mean_size": 7.8, "mean_absolute_difference_in_changes_between_members_as_percent_of_their_mean_size": 13.8}, "B2GP-PLYP-D3(BJ) against ωB97M-V": {"on_each_member's_sign": {"agree": 5, "disagree": 0}, "on_each_pair's_order": {"agree": 9, "disagree": 0, "too_close_to_tell": 1}, "mean_difference": -0.078, "mean_absolute_difference_as_percent_of_the_mean_size": 5.4, "mean_absolute_difference_in_changes_between_members_as_percent_of_their_mean_size": 13.0}, "CCSD(T) against ωB97M-V": {"on_each_member's_sign": {"agree": 5, "disagree": 0}, "on_each_pair's_order": {"agree": 10, "disagree": 0}, "mean_difference": 0.026, "mean_absolute_difference_as_percent_of_the_mean_size": 4.0, "mean_absolute_difference_in_changes_between_members_as_percent_of_their_mean_size": 9.0}}}, {"quantity": "the peak of the total cross section for ionisation by electrons, in Å²", "methods_and_checks": ["The binary-encounter-Bethe (BEB) model, on PySCF's Hartree–Fock orbitals with its threshold moved to DFT's ionisation energy, or on G₀W₀'s levels from ωB97X-D3(BJ). Both have core potentials beyond Ne. On 1 measured peak cross section of a transition metal's compound, BEB on Hartree–Fock's levels is off by 0.30 Å² (2.0%), but that is too few to judge."], "members": [{"member": "Ta(SH)", "note": "The methods disagree on the spin of Ta(SH): the quintet is lower in PBE0-D3(BJ), by up to 0.05 eV. The relaxed Ta(SH) is taken as the triplet in every method. In the reference determinant of B2GP-PLYP-D3(BJ), Ta(SH) is a mixture of spins (⟨S²⟩ is 2.32, against 2.00 for a pure triplet), which makes B2GP-PLYP-D3(BJ) less sure.", "BEB on Hartree–Fock's levels": 10.3, "BEB on G₀W₀'s levels": 11.8}, {"member": "Ta(SH)2", "note": "The methods disagree on the spin of Ta(SH)2: the quartet is lower in PBE0-D3(BJ), by up to 0.07 eV. The relaxed Ta(SH)2 is taken as the doublet in every method. In the reference determinant of B2GP-PLYP-D3(BJ), Ta(SH)2 is a mixture of spins (⟨S²⟩ is 1.29, against 0.75 for a pure doublet), which makes B2GP-PLYP-D3(BJ) less sure.", "BEB on Hartree–Fock's levels": 13.3, "BEB on G₀W₀'s levels": 15.0}, {"member": "Ta(SH)3", "note": "Ta(SH)3 has 3 further Ta–H contacts at a bonding distance (2.16, 2.17, 2.18 Å). The methods disagree on the spin of Ta(SH)3: the triplet is lower in PBE0-D3(BJ) and r²SCAN-D4, by up to 0.10 eV. The relaxed Ta(SH)3 is taken as the singlet in every method.", "BEB on Hartree–Fock's levels": 16.4, "BEB on G₀W₀'s levels": 18.4}, {"member": "Ta(SH)4", "BEB on Hartree–Fock's levels": 19.9, "BEB on G₀W₀'s levels": 22.7}, {"member": "Ta(SH)5", "BEB on Hartree–Fock's levels": 23.1, "BEB on G₀W₀'s levels": 26.6}], "agreement": {"BEB on G₀W₀'s levels against BEB on Hartree–Fock's levels": {"on_each_member's_sign": {"agree": 5, "disagree": 0}, "on_each_pair's_order": {"agree": 10, "disagree": 0}, "mean_difference": 2.3, "mean_absolute_difference_as_percent_of_the_mean_size": 13.9, "mean_absolute_difference_in_changes_between_members_as_percent_of_their_mean_size": 15.8}}}, {"quantity": "the mean static electronic polarisability, in Å³", "methods_and_checks": ["ωB97M-V without its VV10 term, in PySCF, with all electrons in x2c-TZVPPall and diffuse functions. The polarisability is the electronic part alone, from the dipole in small static fields. The check that follows covers only the members that are marked as within it. On 16 measured polarisabilities (of hydrides, halides, three metallocenes and OsO4), ωB97M-V is off by a mean of 0.31 Å³ (3.6%), which passes the limit of 6% that was set beforehand, as do its trends."], "members": [{"member": "Ta(SH)", "note": "The methods disagree on the spin of Ta(SH): the quintet is lower in PBE0-D3(BJ), by up to 0.05 eV. The relaxed Ta(SH) is taken as the triplet in every method. In the reference determinant of B2GP-PLYP-D3(BJ), Ta(SH) is a mixture of spins (⟨S²⟩ is 2.32, against 2.00 for a pure triplet), which makes B2GP-PLYP-D3(BJ) less sure.", "ωB97M-V": 14.5}, {"member": "Ta(SH)2", "note": "The methods disagree on the spin of Ta(SH)2: the quartet is lower in PBE0-D3(BJ), by up to 0.07 eV. The relaxed Ta(SH)2 is taken as the doublet in every method. In the reference determinant of B2GP-PLYP-D3(BJ), Ta(SH)2 is a mixture of spins (⟨S²⟩ is 1.29, against 0.75 for a pure doublet), which makes B2GP-PLYP-D3(BJ) less sure.", "ωB97M-V": 14.9}, {"member": "Ta(SH)3", "note": "Ta(SH)3 has 3 further Ta–H contacts at a bonding distance (2.16, 2.17, 2.18 Å). The methods disagree on the spin of Ta(SH)3: the triplet is lower in PBE0-D3(BJ) and r²SCAN-D4, by up to 0.10 eV. The relaxed Ta(SH)3 is taken as the singlet in every method.", "ωB97M-V": 16.8}, {"member": "Ta(SH)4", "ωB97M-V": 19.9}, {"member": "Ta(SH)5", "ωB97M-V": 23.7}]}]}